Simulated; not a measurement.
{"formula": "YPd5Au2", "space_group": "Pbam", "property": "electric field gradients and quadrupole couplings", "method": {"name": "r²SCAN", "program": "our DFT code", "known_error": "These runs use's own PAW data, which differ from the ground state's."}, "notes": ["The gradients are for atoms at rest. Vzz is the tensor's principal value of largest size. A coupling is the size of eQVzz/h, for the isotope's tabulated quadrupole moment Q (Stone, IAEA, INDC(NDS)-0833, 2021). A site's number counts its element's sites in the structure's order.", "Spin–orbit coupling is left out, which can move the gradients at and beside Au. In our tests it moved some heavy elements' by next to nothing, and Bi's in Bi₂Se₃ by over half."], "caution": "Some of these results are doubtful; see the notes after them.", "values": {"sites": {"Y": {"Vzz_1e21_V_per_m2": 2.41, "asymmetry": 0.1}, "Pd1": {"Vzz_1e21_V_per_m2": 13.1, "asymmetry": 0.11, "isotope": "105Pd", "quadrupole_coupling_size_MHz": 209, "highest_NQR_line_MHz": 62.5}, "Pd2": {"Vzz_1e21_V_per_m2": 3.52, "asymmetry": 0.04, "isotope": "105Pd", "quadrupole_coupling_size_MHz": 56.1, "highest_NQR_line_MHz": 16.8}, "Pd3": {"Vzz_1e21_V_per_m2": -5.33, "asymmetry": 0.55, "isotope": "105Pd", "quadrupole_coupling_size_MHz": 85.1, "highest_NQR_line_MHz": 24.2}, "Au": {"Vzz_1e21_V_per_m2": -8.55, "asymmetry": 0.36, "Vzz_axis": "at 46° to its shortest bond (to Pd)", "isotope": "197Au", "quadrupole_coupling_size_MHz": 113, "highest_NQR_line_MHz": 57.8}}}, "structure": {"cell": {"a": 5.674, "b": 11.364, "c": 4.141}, "sites": [["Y", "2a", 0, 0, 0], ["Pd", "2c", 0, 0.5, 0], ["Pd", "4g", 0.0207, 0.2498, 0], ["Pd", "4h", 0.2397, 0.8752, 0.5], ["Au", "4h", 0.2283, 0.6301, 0.5]], "relaxed_in": "r²SCAN", "starting_structure": "a calculated one from the Alexandria database"}, "ground_state": {"method": "r²SCAN", "program": "our DFT code", "energy_above_hull_meV_per_atom": 7, "magnetic_order": "none"}, "notes_on_the_results": {"notes": ["By Löwdin's projections in our DFT code, Au's d orbitals hold 9.68 electrons, and dxy + dx²−y² − (dxz + dyz)/2 − dz² is −0.02, with z along the axis of Vzz. These counts move charge from anions to cations, so they compare only between sites with like neighbours, and to about 0.03 electron. A positive imbalance makes Vzz more positive, but uneven p orbitals, which aren't counted, often outweigh it.", "The gradient at Pd1, Pd2 and Pd3 is what is left of large parts that cancel. In our repeats of gradients over 0.3 × 10²¹ V/m² that passed our other checks, our DFT code's and VASP's sizes differed by over a quarter at 3 of 36 sites of Pd.", "The gradient at Au is less sure than the known error says. Those of linear gold(I) were 11 to 38% too small, and those of square-planar gold(III) up to 1.9 mm/s off, most of all where the measured one is near zero.", "At Y, Pd1, Pd2 and Pd3, a coarser mesh of k-points may change the gradient by up to a quarter, or by 0.04 × 10²¹ V/m² where it is small."]}, "run_times": {"this_property": ["Our DFT code, r²SCAN single point with electric field gradients (16 atoms, 704 k-points): 3.7 min on 4 vCPUs (Intel Xeon).", "Our DFT code, r²SCAN single point with electric field gradients on a coarser k-mesh as a check (16 atoms, 324 k-points): 2.1 min on 4 vCPUs (Intel Xeon).", "Our DFT code, r²SCAN single point (16 atoms, 324 k-points): 35 s on 16 vCPUs (Intel Xeon).", "Together these used 33 vCPU-minutes."]}}